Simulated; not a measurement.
{"formula": "La3InS6", "space_group": "Cmc2_1", "property": "band gap", "method": {"name": "HSE06, without phonons or spin–orbit coupling, but for the values that name the coupling", "program": "dft", "known_error": "In our tests on 150 semiconductors to which it gave 1 to 4 eV, HSE06 missed the measured gap by 0.3 eV on average, and was up to about 1 eV too narrow in ionic ones."}, "notes": ["Coordinates of k are in the reciprocal axes of the conventional cell."], "values": {"band_gap_eV": 3.26, "gap_type": "direct", "valence_top_at": "zone-boundary point k = (0, 1, 0)", "conduction_bottom_at": "zone-boundary point k = (0, 1, 0)", "least_direct_gap_eV": 3.26, "band_gap_with_spin_orbit_eV": 3.25}, "structure": {"cell": {"a": 11.186, "b": 13.965, "c": 6.84}, "sites": [["La", "4a", 0, 0.101, 0], ["La", "8b", 0.1869, 0.3995, 0.0746], ["In", "4a", 0, 0.303, 0.6111], ["S", "4a", 0, 0.2808, 0.2578], ["S", "4a", 0, 0.4656, 0.7657], ["S", "8b", 0.161, 0.0244, 0.287], ["S", "8b", 0.1686, 0.234, 0.7979]], "relaxed_in": "r²SCAN+rVV10", "starting_structure": "a calculated one from the Open Quantum Materials Database"}, "ground_state": {"method": "r²SCAN+rVV10", "program": "dft", "energy_above_hull_meV_per_atom": 23, "band_gap_eV": 2.66, "magnetic_order": "none"}, "notes_on_the_results": {"notes": ["The gap with spin–orbit coupling is HSE06's, less the 0.01 eV that the coupling takes from the gap in r²SCAN on this structure.", "The remaining notes are on the crystal's structure and ground state.", "The crystal lies 23 meV per atom above another structure of this formula, a measured one (COD 2107394) in space group P2_12_12."]}, "run_times": {"this_property": ["HSE06 single point with band energies (20 atoms, 16 k-points, bands at 3 k-points): 27 s on 16 vCPUs (AMD EPYC).", "r²SCAN single point (20 atoms, 16 k-points): 23 s on 4 vCPUs (Intel Xeon).", "r²SCAN single point (20 atoms, 90 k-points): 10 s on 16 vCPUs (AMD EPYC).", "r²SCAN single point with band energies, 2 runs (20 atoms, 16 k-points): 25 s (bands at 30 k-points) and 30 s (bands at 47 k-points) on 16 vCPUs (Intel Xeon).", "r²SCAN single point with band energies (20 atoms, 16 k-points, bands at 18 k-points): 59 s on 4 vCPUs (Intel Xeon).", "r²SCAN+SOC single point with band energies (20 atoms, 16 k-points, with a search for the band edges over many further k-points): 3.9 min on 16 vCPUs (Intel Xeon).", "Together these used 92 vCPU-minutes.", "Of these, the runs added for a study of the band edges with spin–orbit coupling (methods run: r²SCAN, r²SCAN+SOC) used 85 vCPU-minutes.", "A calculation may also rest on runs that weren't added for it."]}}